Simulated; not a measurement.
{"material": "amorphous SiO₂/largely crystalline HfO₂ with an oxide layer of 75% Sc and 25% Y", "family": "dipole layers between amorphous silica and largely crystalline hafnia", "design": {"dopant": "Y", "codopant": "Sc", "share": 75}, "added_cations_1e14_per_cm2": {"Sc": 5.44, "Y": 1.81}, "method": "Learned potentials made this structure. NEP89 quenched the two films, and PET-MAD relaxed them, and then, with every mass set to 25 u, melted the middle of the stack at 5000 K, held it at 3200 K for 4.5 ps, cooled it to 1400 K in 9 ps and then to 100 K, and relaxed it. r²SCAN at 500 eV (PAW, Γ point, dipole correction) then relaxed it for up to 12 steps, towards 0.12 eV/Å. Atoms tagged 0 stayed where the potentials put them, and those tagged 2 moved as one body. The undoped stacks' and crystalline oxides' values were calculated beforehand in the DFT code, with the same PAW files. A threshold shift is the vacuum step of a blank, which is the same stack with a layer of HfO₂, less this stack's.", "check_against_measurements": "This method missed its check: for six elements, differences between mean shifts were 0.32 V off, where 0.25 was allowed and predicting no change gives 0.44. That supports a large change's direction, and not its size. The other quantities are unchecked. Measured with Sc alone, in other stacks: −0.05 V for a whole film of its oxide, with fixed charge taken out (Adachi et al., ECS Transactions 11(4), 157, 2007). Measured with Y alone, in other stacks: −0.14 V for 0.1 nm of its oxide, and −0.22 V for 0.7 nm (Zheng et al., IEEE Transactions on Electron Devices, 2022).", "limits": "There is no silicon channel, gate metal or fixed charge, and the layer was put at the interface by hand. The potentials have no explicit long-range electrostatics. PET-MAD's energies favour large dipoles more than r²SCAN's do, so it probably exaggerates differences between layers. The slab's free faces can set its gap. The melt's height is fixed by an assumed volume for each oxide, which the added thickness mostly repeats.", "note": "This is one small glass. Its step scatters from glass to glass by 0.6 to 1.2 V, depending on the layer, so only the mean of many is a prediction. A state's shares are as the DFT code divides it among the atoms, and another division would give other shares.", "zero_of_the_shifts": "The blank only adds HfO₂ to HfO₂, which should shift nothing, yet its vacuum step lies 0.26 ± 0.05 V from that of the stack with no layer, for an unknown cause. So the zero of these shifts is unsure by about that much, and those from the blank were mostly more negative than the measured ones. This layer's mean shift is negative from the blank and positive from the stack with no layer, so the calculation doesn't show which way it moves a threshold.", "threshold_shift_of_all_cells_V": {"mean": -0.136, "standard_error": 0.066, "cells": 128, "mean_from_the_stack_with_no_layer": 0.129}, "r2SCAN": {"vacuum_step_hafnia_less_silica_eV": -1.362, "slab_gap_eV": 4.129, "highest_filled_state_shares": {"O": 0.96, "Si": 0.0, "Hf": 0.04, "Sc": 0.0, "Y": 0.0}, "lowest_empty_state_shares": {"O": 0.43, "Si": 0.0, "Hf": 0.54, "Sc": 0.02, "Y": 0.01}, "threshold_shift_V": -0.298, "largest_force_left_eV_per_angstrom": 0.081, "dopants": {"Sc": {"effective_coordination_number": 4.56, "oxygen_bond_angstrom": 2.052, "share_of_its_oxygens_on_Si": 0.57, "share_of_its_oxygens_on_Hf": 0.38}, "Y": {"effective_coordination_number": 5.72, "oxygen_bond_angstrom": 2.296, "share_of_its_oxygens_on_Si": 0.36, "share_of_its_oxygens_on_Hf": 0.82}}, "Si_O_Si_bridges": 41, "oxygens_on_one_Si": 14, "O_O_bonds": 0}, "structure_from_the_learned_potentials": {"cell_angstrom": [10.5, 10.5, 29.0], "elements": "O O O O O O Si O O O O Si O Si O O O O O O Si Si O O O Si O O Si Si O O Si O O O Si Si O O O Si O Si O Si O O O O O Si Si Si O O Si Si O Si O Si O Si O O O Si O O O Si O Hf Hf O O Hf O Hf Hf O O Hf O O Hf O O O O O Hf Hf Hf O O O O O O Hf O Hf O O O Hf O Hf O Hf Hf Hf O O Hf O O O O O O Hf O O O O O O O O Hf O O O Hf Hf O O Hf Hf O O Sc Y O Sc Sc O O Y O O O O Sc O O Sc O O Sc O", "tags": "01110010100100101010101110010100001011001011010001100111001001001101110112221122112222222111111122212222122211122111112121111222112112212122211111111111111111111111", "positions_angstrom": [[5.513, 0.102, 5.711], [9.919, 0.914, 10.261], [8.573, 7.817, 12.418], [6.248, 6.999, 10.512], [1.048, 9.253, 6.475], [4.401, 6.578, 8.6], [4.347, 3.695, 9.836], [0.268, 1.223, 5.67], [4.541, 2.518, 10.902], [9.171, 1.807, 7.656], [7.974, 6.078, 5.542], [5.002, 2.675, 12.456], [6.774, 4.021, 6.52], [9.333, 6.546, 8.284], [9.474, 2.667, 12.267], [2.059, 8.61, 8.789], [7.742, 0.299, 12.554], [5.366, 3.629, 8.602], [9.29, 6.688, 9.902], [2.837, 3.448, 9.162], [5.144, 7.657, 9.544], [8.251, 4.642, 6.321], [5.595, 6.303, 13.054], [7.708, 5.377, 11.651], [7.287, 1.676, 17.821], [6.03, 10.327, 8.726], [4.247, 4.987, 6.558], [6.3, 0.231, 10.259], [10.263, 1.562, 8.809], [2.391, 8.509, 10.355], [8.074, 7.434, 7.729], [4.642, 2.486, 6.303], [9.298, 1.867, 6.036], [9.106, 3.44, 5.599], [0.431, 0.488, 12.848], [2.879, 0.58, 6.21], [6.295, 0.123, 11.885], [1.292, 5.949, 11.8], [4.71, 0.629, 8.185], [7.489, 8.835, 5.615], [1.338, 4.84, 10.665], [4.408, 0.924, 6.595], [1.604, 7.27, 10.966], [1.538, 9.786, 12.919], [7.22, 0.104, 7.672], [4.127, 5.302, 16.255], [5.75, 8.758, 8.488], [9.016, 5.047, 7.71], [2.831, 7.26, 6.654], [2.931, 10.034, 13.799], [2.036, 9.728, 11.337], [1.318, 0.357, 6.591], [1.547, 7.996, 7.381], [1.482, 3.388, 10.06], [3.708, 2.934, 13.423], [10.198, 5.985, 12.276], [7.268, 7.373, 6.296], [4.265, 6.544, 6.978], [5.832, 9.15, 12.384], [5.257, 3.793, 6.989], [1.049, 0.831, 8.128], [6.05, 5.735, 11.593], [5.643, 7.14, 6.335], [7.098, 10.354, 6.06], [4.822, 4.958, 10.81], [3.999, 8.277, 10.542], [0.276, 7.023, 7.664], [10.475, 1.566, 11.696], [6.308, 3.572, 12.741], [0.244, 3.091, 9.098], [8.124, 0.929, 5.398], [8.867, 6.556, 11.458], [3.443, 2.273, 18.622], [0.413, 1.768, 23.171], [0.414, 7.023, 23.169], [5.666, 2.921, 23.593], [6.147, 8.36, 14.826], [7.421, 3.021, 19.455], [9.167, 8.173, 23.594], [9.164, 9.608, 22.065], [0.113, 0.547, 19.45], [9.128, 9.687, 19.956], [2.158, 8.171, 23.595], [7.413, 7.024, 23.174], [7.413, 0.519, 21.585], [3.913, 0.519, 21.582], [2.164, 4.357, 22.072], [5.664, 8.172, 23.602], [9.164, 5.73, 23.543], [5.856, 4.497, 19.958], [5.663, 9.686, 19.84], [3.546, 7.312, 18.332], [6.61, 2.838, 16.346], [2.114, 8.745, 18.388], [7.415, 0.138, 19.339], [0.827, 1.83, 18.205], [7.417, 3.245, 21.778], [3.913, 5.77, 21.587], [0.416, 5.762, 21.59], [8.933, 1.699, 19.725], [0.415, 3.236, 21.78], [3.913, 7.021, 23.174], [5.66, 0.481, 23.539], [2.162, 9.606, 22.064], [5.916, 1.705, 19.832], [0.413, 8.486, 21.771], [2.166, 5.728, 23.544], [5.665, 4.361, 22.068], [0.083, 4.243, 14.55], [4.15, 0.709, 19.464], [8.919, 8.699, 15.145], [5.663, 9.609, 22.07], [9.167, 4.359, 22.071], [7.454, 5.95, 19.081], [5.797, 6.972, 19.33], [8.966, 4.542, 19.964], [2.095, 3.156, 17.49], [0.267, 9.464, 17.794], [2.161, 2.918, 23.6], [7.436, 4.294, 17.831], [3.914, 3.244, 21.783], [2.212, 4.735, 19.885], [1.239, 7.323, 19.37], [4.083, 5.74, 19.472], [4.073, 4.698, 17.762], [9.162, 0.478, 23.538], [3.914, 8.492, 21.785], [0.413, 0.512, 21.586], [10.182, 6.74, 16.178], [0.47, 4.514, 17.693], [7.412, 5.771, 21.59], [2.289, 2.29, 15.674], [9.168, 8.261, 17.166], [9.164, 2.92, 23.598], [5.662, 5.73, 23.542], [7.527, 9.37, 17.766], [7.414, 1.775, 23.167], [0.339, 5.612, 19.412], [7.413, 8.492, 21.783], [2.162, 0.476, 23.536], [3.912, 1.771, 23.168], [6.566, 6.397, 15.157], [2.111, 10.089, 19.887], [7.226, 6.836, 17.015], [8.343, 3.816, 13.324], [5.456, 8.395, 17.675], [8.303, 5.734, 14.467], [7.664, 9.159, 13.617], [1.988, 3.96, 14.181], [5.265, 1.082, 12.735], [4.47, 6.846, 15.847], [4.359, 8.124, 13.527], [2.226, 5.673, 13.054], [8.157, 3.18, 15.245], [1.413, 2.311, 11.286], [5.529, 4.611, 15.661], [10.002, 7.231, 14.225], [5.335, 1.55, 15.645], [3.805, 9.928, 17.855], [3.698, 1.291, 14.687], [2.677, 4.849, 15.775], [0.946, 8.415, 13.503], [9.608, 4.744, 16.099], [9.195, 6.884, 18.773]]}, "structure_after_r2SCAN": {"cell_angstrom": [10.5, 10.5, 29.0], "elements": "O O O O O O Si O O O O Si O Si O O O O O O Si Si O O O Si O O Si Si O O Si O O O Si Si O O O Si O Si O Si O O O O O Si Si Si O O Si Si O Si O Si O Si O O O Si O O O Si O Hf Hf O O Hf O Hf Hf O O Hf O O Hf O O O O O Hf Hf Hf O O O O O O Hf O Hf O O O Hf O Hf O Hf Hf Hf O O Hf O O O O O O Hf O O O O O O O O Hf O O O Hf Hf O O Hf Hf O O Sc Y O Sc Sc O O Y O O O O Sc O O Sc O O Sc O", "tags": "01110010100100101010101110010100001011001011010001100111001001001101110112221122112222222111111122212222122211122111112121111222112112212122211111111111111111111111", "positions_angstrom": [[5.513, 0.102, 5.711], [9.966, 0.827, 10.223], [8.462, 7.737, 12.394], [6.236, 6.936, 10.475], [1.048, 9.253, 6.475], [4.401, 6.578, 8.6], [4.332, 3.658, 9.809], [0.268, 1.223, 5.67], [4.528, 2.443, 10.822], [9.171, 1.807, 7.656], [7.974, 6.078, 5.542], [4.958, 2.635, 12.373], [6.774, 4.021, 6.52], [9.333, 6.546, 8.284], [9.418, 2.58, 12.088], [2.059, 8.61, 8.789], [7.696, 0.211, 12.578], [5.366, 3.629, 8.602], [9.294, 6.713, 9.887], [2.837, 3.448, 9.162], [5.146, 7.654, 9.538], [8.251, 4.642, 6.321], [5.577, 6.22, 12.959], [7.704, 5.299, 11.533], [7.206, 1.384, 17.532], [6.03, 10.327, 8.726], [4.247, 4.987, 6.558], [6.294, 0.189, 10.269], [10.263, 1.562, 8.809], [2.394, 8.496, 10.342], [8.074, 7.434, 7.729], [4.642, 2.486, 6.303], [9.298, 1.867, 6.036], [9.106, 3.44, 5.599], [0.434, 0.473, 12.833], [2.879, 0.58, 6.21], [6.258, 0.059, 11.891], [1.26, 5.929, 11.763], [4.71, 0.629, 8.185], [7.489, 8.835, 5.615], [1.294, 4.844, 10.608], [4.408, 0.924, 6.595], [1.639, 7.248, 10.963], [1.466, 9.704, 12.867], [7.22, 0.104, 7.672], [4.009, 5.034, 16.001], [5.75, 8.758, 8.488], [9.016, 5.047, 7.71], [2.831, 7.26, 6.654], [2.877, 9.869, 13.726], [1.972, 9.712, 11.291], [1.318, 0.357, 6.591], [1.547, 7.996, 7.381], [1.479, 3.383, 10.049], [3.659, 2.884, 13.321], [10.161, 5.964, 12.216], [7.268, 7.373, 6.296], [4.265, 6.544, 6.978], [5.755, 9.108, 12.407], [5.257, 3.793, 6.989], [1.049, 0.831, 8.128], [6.041, 5.63, 11.517], [5.643, 7.14, 6.335], [7.098, 10.354, 6.06], [4.754, 4.924, 10.775], [4.001, 8.273, 10.541], [0.276, 7.023, 7.664], [10.489, 1.506, 11.643], [6.254, 3.567, 12.588], [0.229, 3.082, 9.108], [8.124, 0.929, 5.398], [8.819, 6.522, 11.412], [3.264, 1.944, 18.401], [0.256, 1.379, 22.86], [0.256, 6.634, 22.858], [5.509, 2.532, 23.282], [6.042, 8.168, 14.807], [7.297, 2.675, 19.166], [9.01, 7.783, 23.283], [9.007, 9.218, 21.754], [-0.028, 0.206, 19.152], [8.971, 9.314, 19.622], [2.001, 7.781, 23.284], [7.256, 6.635, 22.863], [7.256, 0.129, 21.274], [3.755, 0.129, 21.272], [2.006, 3.968, 21.762], [5.507, 7.783, 23.291], [9.007, 5.341, 23.232], [5.714, 4.134, 19.666], [5.507, 9.331, 19.537], [3.393, 6.97, 18.056], [6.523, 2.617, 16.115], [1.978, 8.416, 18.054], [7.256, -0.186, 19.05], [0.663, 1.55, 17.961], [7.26, 2.856, 21.467], [3.756, 5.38, 21.276], [0.259, 5.372, 21.279], [8.79, 1.334, 19.478], [0.258, 2.846, 21.469], [3.756, 6.631, 22.863], [5.503, 0.091, 23.228], [2.005, 9.216, 21.753], [5.767, 1.353, 19.513], [0.256, 8.096, 21.46], [2.009, 5.339, 23.233], [5.508, 3.972, 21.757], [-0.068, 4.063, 14.311], [3.993, 0.359, 19.162], [8.82, 8.503, 15.091], [5.506, 9.22, 21.759], [9.01, 3.97, 21.76], [7.279, 5.617, 18.871], [5.623, 6.631, 19.104], [8.82, 4.172, 19.675], [1.933, 2.892, 17.303], [0.141, 9.208, 17.538], [2.004, 2.528, 23.29], [7.299, 3.991, 17.568], [3.757, 2.854, 21.472], [2.053, 4.365, 19.544], [1.082, 7.008, 19.051], [3.938, 5.398, 19.178], [4.034, 4.361, 17.482], [9.005, 0.089, 23.227], [3.757, 8.103, 21.474], [0.256, 0.122, 21.275], [10.083, 6.517, 16.064], [0.29, 4.215, 17.436], [7.255, 5.382, 21.279], [2.15, 2.114, 15.459], [9.025, 7.985, 17.081], [9.007, 2.531, 23.287], [5.504, 5.341, 23.231], [7.343, 9.079, 17.483], [7.257, 1.385, 22.856], [0.176, 5.308, 19.14], [7.255, 8.103, 21.472], [2.005, 0.086, 23.225], [3.755, 1.381, 22.858], [6.466, 6.173, 14.972], [1.978, 9.721, 19.584], [7.112, 6.526, 16.852], [8.328, 3.723, 13.16], [5.312, 8.072, 17.427], [8.237, 5.582, 14.321], [7.559, 9.058, 13.634], [1.852, 3.783, 14.003], [5.232, 1.054, 12.699], [4.349, 6.589, 15.614], [4.277, 7.982, 13.483], [2.165, 5.601, 13.021], [8.061, 2.975, 15.015], [1.413, 2.318, 11.292], [5.421, 4.381, 15.386], [9.919, 7.105, 14.148], [5.195, 1.337, 15.517], [3.656, 9.6, 17.54], [3.607, 1.16, 14.503], [2.509, 4.663, 15.613], [0.826, 8.351, 13.425], [9.465, 4.515, 15.894], [9.021, 6.568, 18.641]]}, "run_times": ["melt and quench of 2 cells with the learned potential PET-MAD, 64 runs (164 atoms): 3,015 to 5,520 s each on 4 vCPUs (AMD EPYC, Intel Xeon).", "r²SCAN relaxation, 128 runs (164 atoms): 101 to 997 s each on 16 vCPUs (AMD EPYC, Intel Xeon).", "HSE06 single point, 4 runs (164 atoms): 421 to 898 s each on 16 vCPUs (AMD EPYC, Intel Xeon)."]}